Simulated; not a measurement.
{"series": "Core levels of the products of the adsorption of compounds of Ru on Ru(0001), with a quarter layer of O in hcp hollows (2×2)", "what_changes": "the ligands", "about": "These values are gathered from the members' own records, and the series may have further members that aren't given here. A pair of members is compared in the methods that have both. The methods disagree on it if two put it in opposite orders, each by more than any stated margin, and it's otherwise too close to tell if one is within that margin. Signs are counted likewise. A percentage is null where the mean size is within the margin. Agreement between methods doesn't show that they're right.", "quantities": [{"quantity": "Ru 3d5/2 binding energy from the Fermi level, in eV", "methods_and_checks": ["Plane-wave PAW DFT in VASP 6.6.1, as the difference of total energies with and without a core hole, corrected on a surface for the hole's periodic images. Each functional takes the same structure, which r²SCAN+rVV10 in our DFT code relaxed, mostly from a learned potential's proposal. Each element's binding energies are tied to one measured line, so the functionals' agreement on their size shows little, and it's their changes between members that test them. The runs have a frozen core, and on our test molecules r²SCAN's 2p shifts of Al, Si, P and S were on average 6 to 7% larger than all-electron PySCF's, by up to 0.6 eV, and some metals' were off by as large a share or more. A small shift whose initial- and final-state parts nearly cancel can be off by a larger one. A member with unlike atoms of an element gives the sort that its note names. Unless the quantity names an element, that atom can be of another element from one member to the next, as the one that binds comes first. Outside metals each face has its own zero, its vacuum level, so a change of binding energy between faces includes that of their potentials, and spectra wouldn't show it as it stands. Members can differ in their site and coverage, and their own records have the known errors."], "members": [{"member": "RuO4", "note": "3d5/2 of Ru in O2Ru, bonded to 2 O, and to 2 Ru of the surface; its sort is unchecked against measurements", "r²SCAN": 281.24, "RPBE": 281.02, "PBEsol": 280.99}, {"member": "RuCpEt(CO)2", "note": "3d5/2 of Ru in C7H5O2Ru, bonded to 7 C, and to 2 Ru of the surface; its sort is unchecked against measurements", "r²SCAN": 280.4, "RPBE": 280.35, "PBEsol": 280.31}, {"member": "Ru(C6H6)(chd)", "note": "3d5/2 of Ru in C6H8Ru, bonded to 4 C, and to O and 3 Ru of the surface; its sort is unchecked against measurements", "r²SCAN": 279.64, "RPBE": 279.65, "PBEsol": 279.64}], "agreement": {"margin": 0.1, "all methods": {"on_each_member's_sign": {"agree": 3, "disagree": 0}, "on_each_pair's_order": {"agree": 3, "disagree": 0}}, "RPBE against r²SCAN": {"on_each_member's_sign": {"agree": 3, "disagree": 0}, "on_each_pair's_order": {"agree": 3, "disagree": 0}, "mean_difference": -0.0867, "mean_absolute_difference_as_percent_of_the_mean_size": 0.0, "mean_absolute_difference_in_changes_between_members_as_percent_of_their_mean_size": 14.4}, "PBEsol against r²SCAN": {"on_each_member's_sign": {"agree": 3, "disagree": 0}, "on_each_pair's_order": {"agree": 3, "disagree": 0}, "mean_difference": -0.113, "mean_absolute_difference_as_percent_of_the_mean_size": 0.0, "mean_absolute_difference_in_changes_between_members_as_percent_of_their_mean_size": 15.6}}}, {"quantity": "shift of the named atom's line from the free molecule's, in eV", "methods_and_checks": ["Plane-wave PAW DFT in VASP 6.6.1, as the difference of total energies with and without a core hole, corrected on a surface for the hole's periodic images. Each functional takes the same structure, which r²SCAN+rVV10 in our DFT code relaxed, mostly from a learned potential's proposal. Each element's binding energies are tied to one measured line, so the functionals' agreement on their size shows little, and it's their changes between members that test them. The runs have a frozen core, and on our test molecules r²SCAN's 2p shifts of Al, Si, P and S were on average 6 to 7% larger than all-electron PySCF's, by up to 0.6 eV, and some metals' were off by as large a share or more. A small shift whose initial- and final-state parts nearly cancel can be off by a larger one. A member with unlike atoms of an element gives the sort that its note names. Unless the quantity names an element, that atom can be of another element from one member to the next, as the one that binds comes first. Outside metals each face has its own zero, its vacuum level, so a change of binding energy between faces includes that of their potentials, and spectra wouldn't show it as it stands. Members can differ in their site and coverage, and their own records have the known errors."], "members": [{"member": "RuO4", "note": "3d5/2 of Ru in O2Ru, bonded to 2 O, and to 2 Ru of the surface; counted from free RuO4's Ru bonded to 4 O; its sort is unchecked against measurements", "r²SCAN": -9.2, "RPBE": -8.84, "PBEsol": -8.56}, {"member": "RuCpEt(CO)2", "note": "3d5/2 of Ru in C7H5O2Ru, bonded to 7 C, and to 2 Ru of the surface; counted from free RuCpEt(CO)2's Ru bonded to 8 C; its sort is unchecked against measurements", "r²SCAN": -1.67, "RPBE": -1.7, "PBEsol": -1.47}, {"member": "Ru(C6H6)(chd)", "note": "3d5/2 of Ru in C6H8Ru, bonded to 4 C, and to O and 3 Ru of the surface; counted from free Ru(C6H6)(chd)'s Ru bonded to 10 C; its sort is unchecked against measurements", "r²SCAN": -0.5, "RPBE": -0.62, "PBEsol": -0.4}], "agreement": {"margin": 0.1, "all methods": {"on_each_member's_sign": {"agree": 3, "disagree": 0}, "on_each_pair's_order": {"agree": 3, "disagree": 0}}, "RPBE against r²SCAN": {"on_each_member's_sign": {"agree": 3, "disagree": 0}, "on_each_pair's_order": {"agree": 3, "disagree": 0}, "mean_difference": 0.07, "mean_absolute_difference_as_percent_of_the_mean_size": 4.5, "mean_absolute_difference_in_changes_between_members_as_percent_of_their_mean_size": 5.5}, "PBEsol against r²SCAN": {"on_each_member's_sign": {"agree": 3, "disagree": 0}, "on_each_pair's_order": {"agree": 3, "disagree": 0}, "mean_difference": 0.313, "mean_absolute_difference_as_percent_of_the_mean_size": 8.3, "mean_absolute_difference_in_changes_between_members_as_percent_of_their_mean_size": 6.2}}}, {"quantity": "O 1s binding energy from the Fermi level, in eV", "methods_and_checks": ["Plane-wave PAW DFT in VASP 6.6.1, as the difference of total energies with and without a core hole, corrected on a surface for the hole's periodic images. Each functional takes the same structure, which r²SCAN+rVV10 in our DFT code relaxed, mostly from a learned potential's proposal. Each element's binding energies are tied to one measured line, so the functionals' agreement on their size shows little, and it's their changes between members that test them. The runs have a frozen core, and on our test molecules r²SCAN's 2p shifts of Al, Si, P and S were on average 6 to 7% larger than all-electron PySCF's, by up to 0.6 eV, and some metals' were off by as large a share or more. A small shift whose initial- and final-state parts nearly cancel can be off by a larger one. A member with unlike atoms of an element gives the sort that its note names. Unless the quantity names an element, that atom can be of another element from one member to the next, as the one that binds comes first. Outside metals each face has its own zero, its vacuum level, so a change of binding energy between faces includes that of their potentials, and spectra wouldn't show it as it stands. Members can differ in their site and coverage, and their own records have the known errors."], "members": [{"member": "RuO4", "note": "1s of O, bonded to 3 Ru of the surface; its sort is unchecked against measurements", "r²SCAN": 529.97, "RPBE": 530.1, "PBEsol": 530.33}, {"member": "RuCpEt(CO)2", "note": "1s of O in C7H5O2Ru, bonded to C, and to Ru of the surface; its sort is unchecked against measurements", "r²SCAN": 531.13, "RPBE": 531.12, "PBEsol": 531.28}], "agreement": {"margin": 0.1, "all methods": {"on_each_member's_sign": {"agree": 2, "disagree": 0}, "on_each_pair's_order": {"agree": 1, "disagree": 0}}, "RPBE against r²SCAN": {"on_each_member's_sign": {"agree": 2, "disagree": 0}, "on_each_pair's_order": {"agree": 1, "disagree": 0}, "mean_difference": 0.06, "mean_absolute_difference_as_percent_of_the_mean_size": 0.0, "mean_absolute_difference_in_changes_between_members_as_percent_of_their_mean_size": 12.1}, "PBEsol against r²SCAN": {"on_each_member's_sign": {"agree": 2, "disagree": 0}, "on_each_pair's_order": {"agree": 1, "disagree": 0}, "mean_difference": 0.255, "mean_absolute_difference_as_percent_of_the_mean_size": 0.0, "mean_absolute_difference_in_changes_between_members_as_percent_of_their_mean_size": 18.1}}}, {"quantity": "shift from the substrate's own line, of a surface atom that the species has changed, in eV", "methods_and_checks": ["Plane-wave PAW DFT in VASP 6.6.1, as the difference of total energies with and without a core hole, corrected on a surface for the hole's periodic images. Each functional takes the same structure, which r²SCAN+rVV10 in our DFT code relaxed, mostly from a learned potential's proposal. Each element's binding energies are tied to one measured line, so the functionals' agreement on their size shows little, and it's their changes between members that test them. The runs have a frozen core, and on our test molecules r²SCAN's 2p shifts of Al, Si, P and S were on average 6 to 7% larger than all-electron PySCF's, by up to 0.6 eV, and some metals' were off by as large a share or more. A small shift whose initial- and final-state parts nearly cancel can be off by a larger one. A member with unlike atoms of an element gives the sort that its note names. Unless the quantity names an element, that atom can be of another element from one member to the next, as the one that binds comes first. Outside metals each face has its own zero, its vacuum level, so a change of binding energy between faces includes that of their potentials, and spectra wouldn't show it as it stands. Members can differ in their site and coverage, and their own records have the known errors."], "members": [{"member": "RuO4", "note": "3d5/2 of surface Ru bonded to 9 Ru, and to O of the species; its sort is unchecked against measurements", "r²SCAN": -0.02, "RPBE": -0.03, "PBEsol": -0.02}, {"member": "RuCpEt(CO)2", "note": "3d5/2 of surface Ru bonded to 9 Ru, and to O and C of the species; its sort is unchecked against measurements", "r²SCAN": -0.21, "RPBE": -0.19, "PBEsol": -0.18}, {"member": "Ru(C6H6)(chd)", "note": "3d5/2 of surface Ru bonded to 9 Ru, and to Ru of the species; its sort is unchecked against measurements", "r²SCAN": -0.3, "RPBE": -0.28, "PBEsol": -0.26}], "agreement": {"margin": 0.1, "all methods": {"on_each_member's_sign": {"agree": 2, "disagree": 0, "too_close_to_tell": 1}, "on_each_pair's_order": {"agree": 2, "disagree": 0, "too_close_to_tell": 1}}, "RPBE against r²SCAN": {"on_each_member's_sign": {"agree": 2, "disagree": 0, "too_close_to_tell": 1}, "on_each_pair's_order": {"agree": 2, "disagree": 0, "too_close_to_tell": 1}, "mean_difference": 0.01, "mean_absolute_difference_as_percent_of_the_mean_size": 9.4, "mean_absolute_difference_in_changes_between_members_as_percent_of_their_mean_size": 10.7}, "PBEsol against r²SCAN": {"on_each_member's_sign": {"agree": 2, "disagree": 0, "too_close_to_tell": 1}, "on_each_pair's_order": {"agree": 2, "disagree": 0, "too_close_to_tell": 1}, "mean_difference": 0.0233, "mean_absolute_difference_as_percent_of_the_mean_size": 13.2, "mean_absolute_difference_in_changes_between_members_as_percent_of_their_mean_size": 14.3}}}, {"quantity": "C 1s binding energy from the Fermi level, in eV", "methods_and_checks": ["Plane-wave PAW DFT in VASP 6.6.1, as the difference of total energies with and without a core hole, corrected on a surface for the hole's periodic images. Each functional takes the same structure, which r²SCAN+rVV10 in our DFT code relaxed, mostly from a learned potential's proposal. Each element's binding energies are tied to one measured line, so the functionals' agreement on their size shows little, and it's their changes between members that test them. The runs have a frozen core, and on our test molecules r²SCAN's 2p shifts of Al, Si, P and S were on average 6 to 7% larger than all-electron PySCF's, by up to 0.6 eV, and some metals' were off by as large a share or more. A small shift whose initial- and final-state parts nearly cancel can be off by a larger one. A member with unlike atoms of an element gives the sort that its note names. Unless the quantity names an element, that atom can be of another element from one member to the next, as the one that binds comes first. Outside metals each face has its own zero, its vacuum level, so a change of binding energy between faces includes that of their potentials, and spectra wouldn't show it as it stands. Members can differ in their site and coverage, and their own records have the known errors."], "members": [{"member": "RuCpEt(CO)2", "note": "1s of C in C7H5O2Ru, bonded to O and Ru, and to 3 Ru of the surface; its sort is unchecked against measurements", "r²SCAN": 285.54, "RPBE": 285.53, "PBEsol": 285.74}, {"member": "Ru(C6H6)(chd)", "note": "1s of C in C6H8Ru, bonded to H, 2 C and Ru; its sort is unchecked against measurements", "r²SCAN": 283.98, "RPBE": 284.03, "PBEsol": 284.11}], "agreement": {"margin": 0.1, "all methods": {"on_each_member's_sign": {"agree": 2, "disagree": 0}, "on_each_pair's_order": {"agree": 1, "disagree": 0}}, "RPBE against r²SCAN": {"on_each_member's_sign": {"agree": 2, "disagree": 0}, "on_each_pair's_order": {"agree": 1, "disagree": 0}, "mean_difference": 0.02, "mean_absolute_difference_as_percent_of_the_mean_size": 0.0, "mean_absolute_difference_in_changes_between_members_as_percent_of_their_mean_size": 3.8}, "PBEsol against r²SCAN": {"on_each_member's_sign": {"agree": 2, "disagree": 0}, "on_each_pair's_order": {"agree": 1, "disagree": 0}, "mean_difference": 0.165, "mean_absolute_difference_as_percent_of_the_mean_size": 0.1, "mean_absolute_difference_in_changes_between_members_as_percent_of_their_mean_size": 4.5}}}]}